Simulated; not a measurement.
{"formula": "Cu(BF4)2", "space_group": "C2/m", "property": "effective masses", "method": {"name": "r²SCAN+rVV10 without spin–orbit coupling or phonons, as the bare bands' conductivity masses, averaged over each edge's carriers at 300 K", "program": "The DFT code and BoltzTraP2 26.3.1", "known_error": "We have no test on magnets or on bands as narrow as its electrons' and holes', whose masses depend strongly on the functional, and whose real carriers often hop as small polarons."}, "notes": ["A carrier's mass is the harmonic mean over directions.", "The distance to the next band is the least at one k-point, among the states within 0.1 eV of the edge.", "A density-of-states mass is that of one band with both spins which would hold as many carriers.", "The moments are held in their order, which a real crystal may have lost at 300 K. Another order, even of nearly the same energy, can halve or double a heavy mass.", "Values are capped at 50 mₑ. A heavier mass is only rough, and the interpolation's noise can make it far too light.", "Coordinates of k are in the reciprocal axes of the conventional cell.", "The remaining notes are on the crystal's structure and ground state.", "Without a U, the gap in r²SCAN+rVV10 of a compound with moments on an open d shell can be several times too narrow.", "r²SCAN+rVV10 can choose the wrong magnetic order, or give one to a crystal that really has none."], "caution": "Some of these results are doubtful; see the notes after them.", "structure": {"cell": {"a": 9.03, "b": 5.743, "c": 4.866, "beta": 96.7}, "sites": [["Cu", "2a", 0, 0, 0], ["B", "4i", 0.2006, 0, 0.6739], ["F", "4i", 0.1612, 0, 0.3915], ["F", "4i", 0.3481, 0, 0.7485], ["F", "8j", 0.1262, 0.1934, 0.7966]], "relaxed_in": "r²SCAN+rVV10", "starting_structure": "a calculated one from the Alexandria database"}, "values": {"electron_mass_mₑ": "over 50", "electron_masses_by_direction_mₑ": {"at 17° from [10−1]": "over 50", "along b": "over 50", "at 16° from [101]": "over 50"}, "electron_density_of_states_mass_mₑ": 36, "effective_density_of_conduction_states_at_300_K_per_cm3": 5.3e+21, "conduction_bottom_at": "near k = (0, 0.66, 0)", "distance_to_the_next_conduction_band_of_its_spin_eV": "over 5", "distance_to_the_conduction_bottom_of_the_other_spin_eV": 4.98, "hole_mass_mₑ": 34, "hole_masses_by_direction_mₑ": {"along c": 13, "normal to the bc plane": "over 50", "along b": "over 50"}, "hole_density_of_states_mass_mₑ": 20, "effective_density_of_valence_states_at_300_K_per_cm3": 2.3e+21, "valence_top_at": "Γ", "distance_to_the_next_valence_band_of_its_spin_eV": 0.68, "distance_to_the_valence_top_of_the_other_spin_eV": 0.81}, "ground_state": {"method": "r²SCAN+rVV10", "program": "dft", "energy_above_hull_meV_per_atom": 42, "magnetic_order": "ferromagnetic", "kind_of_order_is_decided_in_this_method": false}, "notes_on_the_results": {"notes": ["The conduction band comes within 0.02 eV of its bottom at the zone-boundary point k = (0.5, 0.5, 0) too.", "Electrons, whose edge lies at a point near k = (0, 0.66, 0): 89 mₑ at 17° from [10−1], 220 along b and 9300 at 16° from [101], with a harmonic mean of 190. Their band comes within 0.02 eV of that edge at the zone-boundary point k = (0.5, 0.5, 0), where the gap counts as direct. Their density-of-states mass, that of one band with both spins which would hold as many carriers as all their valleys do, is 35.6 mₑ. At the edge's own wavevector, the next band of its spin lies 6.53 eV higher. Among the states within 0.1 eV of the edge, that vertical distance falls to about 5.06 eV. The other spin's edge lies about 4.98 eV higher.", "The valence band comes within 0.02 eV of its top at the zone-boundary point k = (0.5, 0.5, 0) too.", "Holes, whose edge lies at Γ: 12.6 mₑ along c, 170 normal to the bc plane and 410 along b, with a harmonic mean of 34.1. Their band comes within 0.02 eV of that edge at the zone-boundary point k = (0.5, 0.5, 0), where the gap counts as direct. Their density-of-states mass, that of one band with both spins which would hold as many carriers as all their valleys do, is 20.4 mₑ. At the edge's own wavevector, the next band of its spin lies 0.91 eV lower. Among the states within 0.1 eV of the edge, that vertical distance falls to about 0.68 eV. The other spin's edge lies about 0.81 eV lower.", "The gap of these bands, 1.43 eV, is well under HSE06's, 4.94, but HSE06 can overstate the gaps of such compounds, so either may be the nearer.", "The remaining notes are on the crystal's structure and ground state.", "The crystal's relaxation moved far from the starting structure.", "The magnetic order is undecided, since the lowest states are too close to rank with confidence."]}, "run_times": {"this_property": ["r²SCAN+rVV10 single point with band energies, 5 runs (11 atoms, 336 k-points, spin-polarised): from 10 s (bands at 2 k-points) to 23 s (bands at 320 k-points) on 16 vCPUs (AMD EPYC), summing to 79 s.", "BoltzTraP2, band interpolation and Boltzmann transport (11 atoms, 2 bands, 121 irreducible k-points): 3 s on 4 vCPUs (AMD EPYC).", "Together these used 21 vCPU-minutes."]}}